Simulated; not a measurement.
{"material": "β-Al₁.₅Ga₀.₅O₃/β-Al₀.₇₅Ga₁.₂₅O₃ on β-Al₀.₇₅Ga₁.₂₅O₃(010)", "family": "junctions of β-Ga₂O₃'s alloys", "design": {"substrate": "beta-Al0.75Ga1.25O3", "face": "010", "first": "beta-Al1.5Ga0.5O3", "second": "beta-Al0.75Ga1.25O3"}, "junction": "β-Al₁.₅Ga₀.₅O₃/β-Al₀.₇₅Ga₁.₂₅O₃ on β-Al₀.₇₅Ga₁.₂₅O₃(010)", "structure": "β-gallia", "substrate": "β-Al₀.₇₅Ga₁.₂₅O₃", "face": "(010)", "method": {"program": "dft", "version": "0.2.0 for most permittivities and relaxations of superlattices", "settings": "PAW at 520 eV. Each layer is relaxed in r²SCAN as a strained bulk crystal. Its band edges are those of a dielectric-dependent hybrid, which is PBE0 with its share of exact exchange set once to the inverse of the layer's electronic permittivity in r²SCAN. r²SCAN adds the shifts from a finer k-mesh and from spin–orbit coupling. The potentials at the atoms of an r²SCAN superlattice line up the two layers, whose middles are held while the interfaces relax, and the barriers are the mean of its two interfaces'."}, "check_against_measurements": {"summary": "The barrier for electrons was compared with 10 measured junctions of β-(Al,Ga)₂O₃ on β-Ga₂O₃ (Bhuiyan et al., 2020, 2021 and 2023; Wakabayashi et al., 2018), each a valence offset from photoemission plus measured gaps, with up to 52% Al, which was rounded to eighths. Its mean error was 0.07 eV in a value and 0.12 eV in a change between two junctions, but nine of the ten come from one laboratory and are uncertain by 0.15 to 0.2 eV, and four are on (100), which isn't offered here since its calculated value depends by up to 0.2 eV on where the alloy's cell is cut. The barrier for holes, on which the type of alignment rests, failed its check, and the face's effect, alloys with In or more Al, other substrates and the gaps are unchecked.", "properties": {"barrier for electrons": {"bar": "met", "least_change_taken_as_resolved": "0.2 eV"}}, "failed": {"barrier for holes": "an error in a change of 0.133 eV, against a bar of 0.06 and 0.125 for predicting no change"}}, "warnings": "An alloy is one small ordered cell, the interfaces are undoped, and the atoms don't vibrate. Whether a layer could be grown, or would relax its strain, separate or take another structure, is untested.", "definitions": "The barrier for electrons is the second layer's conduction edge less the first's, and that for holes is the first's valence edge less the second's. Of the four methods, the last is the result, and the only one that the check against measurements speaks of. The substrate only sets the lattice in the plane. Strain is positive under tension, against a lattice that in an alloy is interpolated linearly between calculated ones.", "barriers_from_the_first_layer_into_the_second_eV": {"r²SCAN": {"electrons": -0.671, "holes": 0.071}, "HSE06": {"electrons": -0.63, "holes": 0.037}, "dielectric-dependent hybrid": {"electrons": -0.731, "holes": -0.157}, "that hybrid with spin–orbit coupling": {"electrons": -0.731, "holes": -0.157}}, "calculated_alignment": "straddling (type I)", "layers": [{"material": "β-Al₁.₅Ga₀.₅O₃", "is_an_ordered_model_of_an_alloy": true, "strains_along_the_cell_vectors_in_the_plane_percent": [1.25, 1.4], "principal_strains_in_the_plane_percent": [1.24, 1.46], "strain_along_the_growth_percent": -1.01, "mean_bonds_A": {"Al–O": 1.938, "Al–O in tetrahedra": 1.78, "Ga–O in tetrahedra": 1.846}, "electronic_permittivity_r2scan": 3.17, "share_of_exact_exchange": 0.316, "orbitals_of_the_edges_r2scan": {"valence": {"O 2p": 0.98, "Al 3p": 0.01}, "conduction": {"O 2s": 0.292, "O 2p": 0.088, "Al 3s": 0.256, "Al 3p": 0.016, "Ga 4s": 0.339, "Ga 4p": 0.009}}, "gap_eV": {"r²SCAN": 4.289, "HSE06": 5.418, "dielectric-dependent hybrid": 6.861, "that hybrid with spin–orbit coupling": 6.861}, "structure_before_relaxing_A": {"symbols": ["O", "O", "O", "O", "O", "O", "O", "O", "O", "O", "O", "O", "Al", "Al", "Al", "Al", "Al", "Al", "Ga", "Ga"], "cell": [[5.738, 0.0, 0.0], [-2.903396, 11.732079, 0.0], [0.0, 0.0, 2.918484]], "positions": [[0.15212, 1.935793, 0.0], [2.728206, 2.02965, 0.0], [0.034582, 5.819111, 0.0], [2.800022, 5.912968, 0.0], [0.106397, 9.70243, 0.0], [2.682484, 9.796286, 0.0], [4.25172, 0.046928, 1.459242], [1.558095, 3.83639, 1.459242], [4.134182, 3.930247, 1.459242], [-1.299578, 7.801833, 1.459242], [1.276508, 7.895689, 1.459242], [-1.417117, 11.685151, 1.459242], [2.949113, 3.988907, 0.0], [-0.114509, 7.743172, 0.0], [1.337189, 1.877133, 1.459242], [1.497415, 9.854947, 1.459242], [4.300404, 1.055887, 0.0], [-1.4658, 10.676192, 0.0], [-0.014102, 4.810153, 1.459242], [2.848706, 6.921927, 1.459242]]}, "structure_after_relaxing_A": {"symbols": ["O", "O", "O", "O", "O", "O", "O", "O", "O", "O", "O", "O", "Al", "Al", "Al", "Al", "Al", "Al", "Ga", "Ga"], "cell": [[5.738, 0.0, 0.0], [-2.903396, 11.732079, 0.0], [0.0, 0.0, 2.912342]], "positions": [[0.170007, 1.836134, 0.0], [2.750949, 2.001434, 0.0], [0.040668, 5.899632, 0.0], [2.793936, 5.832448, 0.0], [0.083655, 9.730645, 0.0], [2.664597, 9.895945, 0.0], [4.245933, 0.072703, 1.456171], [1.561879, 3.76636, 1.456171], [4.100002, 3.919476, 1.456171], [-1.265398, 7.812603, 1.456171], [1.272725, 7.965719, 1.456171], [-1.411329, 11.659376, 1.456171], [2.913899, 3.954294, 0.0], [-0.079295, 7.777785, 0.0], [1.363612, 1.808365, 1.456171], [1.470992, 9.923715, 1.456171], [4.309773, 1.061557, 0.0], [-1.47517, 10.670522, 0.0], [-0.019249, 4.791314, 1.456171], [2.853853, 6.940765, 1.456171]]}}, {"material": "β-Al₀.₇₅Ga₁.₂₅O₃", "is_an_ordered_model_of_an_alloy": true, "strains_along_the_cell_vectors_in_the_plane_percent": [0.0, 0.0], "principal_strains_in_the_plane_percent": [-0.0, 0.0], "strain_along_the_growth_percent": -0.58, "mean_bonds_A": {"Al–O": 1.932, "Ga–O": 1.984, "Ga–O in tetrahedra": 1.841}, "electronic_permittivity_r2scan": 3.44, "share_of_exact_exchange": 0.29, "orbitals_of_the_edges_r2scan": {"valence": {"O 2p": 0.985, "Ga 3d": 0.005}, "conduction": {"O 2s": 0.309, "O 2p": 0.053, "Al 3s": 0.129, "Ga 4s": 0.496, "Ga 4p": 0.012}}, "gap_eV": {"r²SCAN": 3.689, "HSE06": 4.825, "dielectric-dependent hybrid": 5.972, "that hybrid with spin–orbit coupling": 5.973}, "structure_before_relaxing_A": {"symbols": ["O", "O", "O", "O", "O", "O", "O", "O", "O", "O", "O", "O", "Al", "Al", "Al", "Ga", "Ga", "Ga", "Ga", "Ga"], "cell": [[5.738, 0.0, 0.0], [-2.903396, 11.732079, 0.0], [0.0, 0.0, 2.991]], "positions": [[0.15212, 1.935793, 0.0], [2.728206, 2.02965, 0.0], [0.034582, 5.819111, 0.0], [2.800022, 5.912968, 0.0], [0.106397, 9.70243, 0.0], [2.682484, 9.796286, 0.0], [4.25172, 0.046928, 1.4955], [1.558095, 3.83639, 1.4955], [4.134182, 3.930247, 1.4955], [-1.299578, 7.801833, 1.4955], [1.276508, 7.895689, 1.4955], [-1.417117, 11.685151, 1.4955], [2.949113, 3.988907, 0.0], [-0.114509, 7.743172, 0.0], [1.337189, 1.877133, 1.4955], [1.497415, 9.854947, 1.4955], [4.300404, 1.055887, 0.0], [-1.4658, 10.676192, 0.0], [-0.014102, 4.810153, 1.4955], [2.848706, 6.921927, 1.4955]]}, "structure_after_relaxing_A": {"symbols": ["O", "O", "O", "O", "O", "O", "O", "O", "O", "O", "O", "O", "Al", "Al", "Al", "Ga", "Ga", "Ga", "Ga", "Ga"], "cell": [[5.738, 0.0, 0.0], [-2.903396, 11.732079, 0.0], [0.0, 0.0, 2.973587]], "positions": [[0.208004, 1.953868, 0.0], [2.710891, 2.075685, 0.0], [0.019542, 5.85516, 0.0], [2.798989, 5.834285, 0.0], [0.080509, 9.649936, 0.0], [2.70541, 9.78351, 0.0], [4.257364, 0.053898, 1.486793], [1.571164, 3.815975, 1.486793], [4.086894, 3.926455, 1.486793], [-1.266184, 7.754303, 1.486793], [1.24166, 7.859703, 1.486793], [-1.412066, 11.775427, 1.486793], [2.919724, 3.990357, 0.0], [-0.10968, 7.711602, 0.0], [1.368629, 1.90306, 1.486793], [1.4819, 9.856323, 1.486793], [4.317412, 1.122059, 0.0], [-1.453386, 10.705687, 0.0], [-0.030738, 4.787496, 1.486793], [2.850003, 6.906006, 1.486793]]}}], "superlattice": {"thicknesses_A": {"β-Al₀.₇₅Ga₁.₂₅O₃": 10.4, "β-Al₁.₅Ga₀.₅O₃": 10.2}, "atoms_held": [2, 5, 9, 12, 16, 19, 22, 25, 29, 32, 36, 39, 44, 47, 50, 53, 58, 61, 64, 67, 71, 74, 78, 81, 85, 88, 93, 96, 100, 103, 107, 110, 113, 116, 121, 124, 127, 130, 135, 138], "structure_before_relaxing_A": {"symbols": ["O", "O", "O", "O", "O", "O", "O", "O", "O", "O", "O", "O", "O", "O", "O", "O", "O", "O", "O", "O", "O", "O", "O", "O", "O", "O", "O", "O", "O", "O", "O", "O", "O", "O", "O", "O", "O", "O", "O", "O", "O", "O", "Al", "Al", "Al", "Al", "Al", "Al", "Al", "Al", "Al", "Al", "Ga", "Ga", "Ga", "Ga", "Ga", "Ga", "Ga", "Ga", "Ga", "Ga", "Ga", "Ga", "Ga", "Ga", "Ga", "Ga", "Ga", "Ga", "O", "O", "O", "O", "O", "O", "O", "O", "O", "O", "O", "O", "O", "O", "O", "O", "O", "O", "O", "O", "O", "O", "O", "O", "O", "O", "O", "O", "O", "O", "O", "O", "O", "O", "O", "O", "O", "O", "O", "O", "O", "O", "Al", "Al", "Al", "Al", "Al", "Al", "Al", "Al", "Al", "Al", "Al", "Al", "Al", "Al", "Al", "Al", "Al", "Al", "Al", "Al", "Al", "Ga", "Ga", "Ga", "Ga", "Ga", "Ga", "Ga"], "cell": [[5.738, 0.0, 0.0], [-2.903396, 11.732079, 0.0], [0.0, 0.0, 20.600752]], "positions": [[0.208004, 1.953868, 0.0], [0.208004, 1.953868, 2.973587], [0.208004, 1.953868, 5.947174], [0.208004, 1.953868, 8.920761], [2.710891, 2.075685, 2.973587], [2.710891, 2.075685, 5.947174], [2.710891, 2.075685, 8.920761], [0.019542, 5.85516, 0.0], [0.019542, 5.85516, 2.973587], [0.019542, 5.85516, 5.947174], [0.019542, 5.85516, 8.920761], [2.798989, 5.834285, 2.973587], [2.798989, 5.834285, 5.947174], [2.798989, 5.834285, 8.920761], [0.080509, 9.649936, 0.0], [0.080509, 9.649936, 2.973587], [0.080509, 9.649936, 5.947174], [0.080509, 9.649936, 8.920761], [2.70541, 9.78351, 2.973587], [2.70541, 9.78351, 5.947174], [2.70541, 9.78351, 8.920761], [4.257364, 0.053898, 1.486793], [4.257364, 0.053898, 4.46038], [4.257364, 0.053898, 7.433967], [1.571164, 3.815975, 1.486793], [1.571164, 3.815975, 4.46038], [1.571164, 3.815975, 7.433967], [1.571164, 3.815975, 10.407554], [4.086894, 3.926455, 1.486793], [4.086894, 3.926455, 4.46038], [4.086894, 3.926455, 7.433967], [-1.266184, 7.754303, 1.486793], [-1.266184, 7.754303, 4.46038], [-1.266184, 7.754303, 7.433967], [-1.266184, 7.754303, 10.407554], [1.24166, 7.859703, 1.486793], [1.24166, 7.859703, 4.46038], [1.24166, 7.859703, 7.433967], [1.49133, 0.043348, 1.486793], [1.49133, 0.043348, 4.46038], [1.49133, 0.043348, 7.433967], [1.49133, 0.043348, 10.407554], [2.919724, 3.990357, 0.0], [2.919724, 3.990357, 2.973587], [2.919724, 3.990357, 5.947174], [2.919724, 3.990357, 8.920761], [-0.10968, 7.711602, 2.973587], [-0.10968, 7.711602, 5.947174], [-0.10968, 7.711602, 8.920761], [1.368629, 1.90306, 1.486793], [1.368629, 1.90306, 4.46038], [1.368629, 1.90306, 7.433967], [1.4819, 9.856323, 1.486793], [1.4819, 9.856323, 4.46038], [1.4819, 9.856323, 7.433967], [1.4819, 9.856323, 10.407554], [4.317412, 1.122059, 0.0], [4.317412, 1.122059, 2.973587], [4.317412, 1.122059, 5.947174], [4.317412, 1.122059, 8.920761], [-1.453386, 10.705687, 2.973587], [-1.453386, 10.705687, 5.947174], [-1.453386, 10.705687, 8.920761], [-0.030738, 4.787496, 1.486793], [-0.030738, 4.787496, 4.46038], [-0.030738, 4.787496, 7.433967], [2.850003, 6.906006, 1.486793], [2.850003, 6.906006, 4.46038], [2.850003, 6.906006, 7.433967], [2.850003, 6.906006, 10.407554], [0.170007, 1.836134, 11.863726], [0.170007, 1.836134, 14.776068], [0.170007, 1.836134, 17.68841], [2.750949, 2.001434, 11.863726], [2.750949, 2.001434, 14.776068], [2.750949, 2.001434, 17.68841], [2.750949, 2.001434, 0.0], [0.040668, 5.899632, 11.863726], [0.040668, 5.899632, 14.776068], [0.040668, 5.899632, 17.68841], [2.793936, 5.832448, 11.863726], [2.793936, 5.832448, 14.776068], [2.793936, 5.832448, 17.68841], [2.793936, 5.832448, 0.0], [0.083655, 9.730645, 11.863726], [0.083655, 9.730645, 14.776068], [0.083655, 9.730645, 17.68841], [2.664597, 9.895945, 11.863726], [2.664597, 9.895945, 14.776068], [2.664597, 9.895945, 17.68841], [2.664597, 9.895945, 0.0], [4.245933, 0.072703, 10.407555], [4.245933, 0.072703, 13.319896], [4.245933, 0.072703, 16.232239], [4.245933, 0.072703, 19.14458], [1.561879, 3.76636, 13.319896], [1.561879, 3.76636, 16.232239], [1.561879, 3.76636, 19.14458], [4.100002, 3.919476, 10.407555], [4.100002, 3.919476, 13.319896], [4.100002, 3.919476, 16.232239], [4.100002, 3.919476, 19.14458], [-1.265398, 7.812603, 13.319896], [-1.265398, 7.812603, 16.232239], [-1.265398, 7.812603, 19.14458], [1.272725, 7.965719, 10.407555], [1.272725, 7.965719, 13.319896], [1.272725, 7.965719, 16.232239], [1.272725, 7.965719, 19.14458], [-1.411329, 11.659376, 13.319896], [-1.411329, 11.659376, 16.232239], [-1.411329, 11.659376, 19.14458], [2.913899, 3.954294, 11.863726], [2.913899, 3.954294, 14.776068], [2.913899, 3.954294, 17.68841], [-0.079295, 7.777785, 11.863726], [-0.079295, 7.777785, 14.776068], [-0.079295, 7.777785, 17.68841], [-0.079295, 7.777785, 0.0], [1.363612, 1.808365, 10.407555], [1.363612, 1.808365, 13.319896], [1.363612, 1.808365, 16.232239], [1.363612, 1.808365, 19.14458], [1.470992, 9.923715, 13.319896], [1.470992, 9.923715, 16.232239], [1.470992, 9.923715, 19.14458], [4.309773, 1.061557, 11.863726], [4.309773, 1.061557, 14.776068], [4.309773, 1.061557, 17.68841], [-1.47517, 10.670522, 11.863726], [-1.47517, 10.670522, 14.776068], [-1.47517, 10.670522, 17.68841], [-1.47517, 10.670522, 0.0], [-0.019249, 4.791314, 10.407555], [-0.019249, 4.791314, 13.319896], [-0.019249, 4.791314, 16.232239], [-0.019249, 4.791314, 19.14458], [2.853853, 6.940765, 13.319896], [2.853853, 6.940765, 16.232239], [2.853853, 6.940765, 19.14458]]}, "structure_after_relaxing_A": {"symbols": ["O", "O", "O", "O", "O", "O", "O", "O", "O", "O", "O", "O", "O", "O", "O", "O", "O", "O", "O", "O", "O", "O", "O", "O", "O", "O", "O", "O", "O", "O", "O", "O", "O", "O", "O", "O", "O", "O", "O", "O", "O", "O", "Al", "Al", "Al", "Al", "Al", "Al", "Al", "Al", "Al", "Al", "Ga", "Ga", "Ga", "Ga", "Ga", "Ga", "Ga", "Ga", "Ga", "Ga", "Ga", "Ga", "Ga", "Ga", "Ga", "Ga", "Ga", "Ga", "O", "O", "O", "O", "O", "O", "O", "O", "O", "O", "O", "O", "O", "O", "O", "O", "O", "O", "O", "O", "O", "O", "O", "O", "O", "O", "O", "O", "O", "O", "O", "O", "O", "O", "O", "O", "O", "O", "O", "O", "O", "O", "Al", "Al", "Al", "Al", "Al", "Al", "Al", "Al", "Al", "Al", "Al", "Al", "Al", "Al", "Al", "Al", "Al", "Al", "Al", "Al", "Al", "Ga", "Ga", "Ga", "Ga", "Ga", "Ga", "Ga"], "cell": [[5.738, 0.0, 0.0], [-2.903396, 11.732079, 0.0], [0.0, 0.0, 20.600752]], "positions": [[0.206755, 1.921379, 0.012574], [0.216209, 1.936491, 2.970853], [0.208004, 1.953868, 5.947174], [0.217209, 1.929398, 8.918374], [2.707876, 2.067302, 2.974061], [2.710891, 2.075685, 5.947174], [2.70765, 2.062191, 8.911838], [0.028731, 5.882736, 0.02317], [0.021518, 5.865472, 2.978126], [0.019542, 5.85516, 5.947174], [0.023146, 5.865361, 8.910525], [2.796223, 5.834783, 2.975695], [2.798989, 5.834285, 5.947174], [2.796081, 5.831213, 8.909377], [0.058313, 9.708614, -0.023702], [0.084858, 9.65508, 2.977955], [0.080509, 9.649936, 5.947174], [0.089407, 9.661266, 8.914467], [2.70624, 9.788383, 2.968589], [2.70541, 9.78351, 5.947174], [2.700693, 9.799131, 8.92491], [4.246531, 0.056909, 1.498869], [4.257364, 0.053898, 4.46038], [4.258223, 0.056862, 7.43477], [1.568172, 3.80712, 1.49168], [1.571164, 3.815975, 4.46038], [1.569909, 3.813183, 7.434318], [1.566839, 3.791233, 10.403214], [4.090012, 3.927011, 1.500082], [4.086894, 3.926455, 4.46038], [4.088521, 3.922658, 7.429143], [-1.268403, 7.780509, 1.496756], [-1.266184, 7.754303, 4.46038], [-1.267448, 7.760758, 7.429185], [-1.268619, 7.783736, 10.384768], [1.248899, 7.887131, 1.479581], [1.24166, 7.859703, 4.46038], [1.242748, 7.862515, 7.431259], [1.483984, -0.010299, 1.430191], [1.49133, 0.043348, 4.46038], [1.494246, 0.03872, 7.435328], [1.491612, -0.016057, 10.45163], [2.913095, 3.979968, 0.024012], [2.915782, 3.98687, 2.975532], [2.919724, 3.990357, 5.947174], [2.915822, 3.980763, 8.908936], [-0.108452, 7.726714, 2.981368], [-0.10968, 7.711602, 5.947174], [-0.102873, 7.726917, 8.907568], [1.371888, 1.86965, 1.485601], [1.368629, 1.90306, 4.46038], [1.370833, 1.8952, 7.432318], [1.495105, 9.875379, 1.467182], [1.4819, 9.856323, 4.46038], [1.482165, 9.862917, 7.433949], [1.490267, 9.893547, 10.420128], [4.314284, 1.094514, -0.003976], [4.318517, 1.123748, 2.978431], [4.317412, 1.122059, 5.947174], [4.318189, 1.119061, 8.925135], [-1.449763, 10.709886, 2.96335], [-1.453386, 10.705687, 5.947174], [-1.449709, 10.704617, 8.924943], [-0.027795, 4.792751, 1.496255], [-0.030738, 4.787496, 4.46038], [-0.031052, 4.787494, 7.430776], [2.853522, 6.915982, 1.499725], [2.850003, 6.906006, 4.46038], [2.850564, 6.909843, 7.427967], [2.853784, 6.915842, 10.383026], [0.169541, 1.872866, 11.865164], [0.170007, 1.836134, 14.776068], [0.168002, 1.846504, 17.690034], [2.753194, 2.023679, 11.858344], [2.750949, 2.001434, 14.776068], [2.752455, 2.008507, 17.69506], [2.70904, 2.054685, 0.01977], [0.030461, 5.881232, 11.854602], [0.040668, 5.899632, 14.776068], [0.038098, 5.894289, 17.692517], [2.797031, 5.829888, 11.856827], [2.793936, 5.832448, 14.776068], [2.795224, 5.836702, 17.691901], [2.794198, 5.837628, 0.020653], [0.061822, 9.709609, 11.900243], [0.083655, 9.730645, 14.776068], [0.079033, 9.724137, 17.688193], [2.703521, 9.871242, 11.924355], [2.664597, 9.895945, 14.776068], [2.670018, 9.885838, 17.679477], [2.700111, 9.875604, -0.049603], [4.254156, 0.092021, 10.438417], [4.248584, 0.076993, 13.316721], [4.245933, 0.072703, 16.232239], [4.243336, 0.039453, 19.099402], [1.564221, 3.771295, 13.325019], [1.561879, 3.76636, 16.232239], [1.564916, 3.787226, 19.137668], [4.092657, 3.921947, 10.379485], [4.099519, 3.917248, 13.316848], [4.100002, 3.919476, 16.232239], [4.094707, 3.923717, 19.159567], [-1.265164, 7.794836, 13.320116], [-1.265398, 7.812603, 16.232239], [-1.265228, 7.78964, 19.153392], [1.250316, 7.889072, 10.401415], [1.269015, 7.956606, 13.322139], [1.272725, 7.965719, 16.232239], [1.267674, 7.954092, 19.149556], [-1.40579, 11.677523, 13.330746], [-1.411329, 11.659376, 16.232239], [-1.412914, 11.684045, 19.143874], [2.917446, 3.966221, 11.854278], [2.913899, 3.954294, 14.776068], [2.913516, 3.965051, 17.693893], [-0.093482, 7.752299, 11.856287], [-0.079295, 7.777785, 14.776068], [-0.08527, 7.768889, 17.692478], [-0.098866, 7.753097, 0.02128], [1.368091, 1.85902, 10.407383], [1.364669, 1.823356, 13.32318], [1.363612, 1.808365, 16.232239], [1.369349, 1.836554, 19.139674], [1.466835, 9.915676, 13.335568], [1.470992, 9.923715, 16.232239], [1.468454, 9.899243, 19.128159], [4.313904, 1.093372, 11.878956], [4.309773, 1.061557, 14.776068], [4.309883, 1.06964, 17.678549], [-1.462752, 10.685887, 11.88097], [-1.47517, 10.670522, 14.776068], [-1.47579, 10.675119, 17.693289], [-1.463428, 10.690795, -0.003719], [-0.025181, 4.786947, 10.386793], [-0.020131, 4.789234, 13.319951], [-0.019249, 4.791314, 16.232239], [-0.023694, 4.791828, 19.155755], [2.849615, 6.937246, 13.315836], [2.853853, 6.940765, 16.232239], [2.848623, 6.936405, 19.156391]]}}, "run_times": ["r²SCAN relaxation of a strained layer in the DFT code, 2 runs (20 atoms): 21 to 28 s each on 16 vCPUs (AMD EPYC).", "r²SCAN bands and permittivity of a strained layer in the DFT code, 2 runs (20 atoms): 43 to 78 s each on 16 vCPUs (AMD EPYC).", "r²SCAN, HSE06, dielectric-dependent hybrid and spin–orbit levels of a strained layer in the DFT code, 2 runs (20 atoms): 82 to 87 s each on 16 vCPUs (AMD EPYC, Intel Xeon).", "r²SCAN relaxation of the superlattice (140 atoms): 156 s on 16 vCPUs (AMD EPYC)."]}